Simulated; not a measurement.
{"formula": "CuScO2", "space_group": "R-3m", "property": "point defect", "of": {"defect": "O vacancy"}, "method": {"name": "DD-RSH-CAM supercell at one k-point, with the atoms held where r²SCAN left them after a search in PBEsol, and corrected for its size", "program": "VASP 6.6.1, with our DFT code for the band gap and the permittivities, and pydefect 0.10.1 for the correction", "known_error": "Seven anion vacancies' levels were 0.2 eV from measured ones on average."}, "notes": ["Charges from +2 to −4 were calculated, in a supercell of 60 atoms whose images lie 9.6 Å apart. There, at one mean-value k-point, away from Γ, VASP relaxed 18 defect structures with PBEsol, and then, with r²SCAN, the best at each charge that the defect held. A relaxation stops, often at its first step in the second functional, once it is predicted to gain under 4 meV more in the first or 8 meV in the second, and that gain is counted. One that runs out of steps may have up to 50 meV left. The size correction (after Kumagai and Oba) uses a static permittivity of 8.0 to 14.8 by axis.", "The remaining notes are on the crystal's structure and ground state.", "r²SCAN binds monovalent Cu in oxides too weakly against divalent Cu and the metal, by about 0.1 eV for each Cu atom in our test against measurement. So it makes Cu₂O unstable against CuO and Cu, though the real one is stable.", "r²SCAN puts Cu's and Ag's filled d levels too high, so such a compound's gap is typically 0.8 to 1.5 eV too narrow, and can close."], "caution": "Some of these results are doubtful; see the notes after them.", "values": {"host_band_gap_eV": 4.61, "stable_charges": null, "transition_levels": [{"charges": "+2/+1", "above_valence_band_eV": 1.02, "below_conduction_band_eV": 3.59}, {"charges": "+1/0", "above_valence_band_eV": 1.69, "below_conduction_band_eV": 2.92}]}, "structure": {"cell": {"a": 3.216, "c": 17.031}, "sites": [["Cu", "3a", 0, 0, 0], ["Sc", "3b", 0, 0, 0.5], ["O", "6c", 0, 0, 0.107]], "relaxed_in": "r²SCAN", "starting_structure": "a measured one from the Crystallography Open Database"}, "ground_state": {"method": "r²SCAN", "program": "our DFT code", "energy_above_hull_meV_per_atom": 12, "magnetic_order": "none"}, "notes_on_the_results": {"notes": ["VASP then ran DD-RSH-CAM on seven of the defect's structures and on the perfect cell, with the atoms held. Those are the states that were stable in r²SCAN or might become so, and the hybrid hasn't tested any other charge. The valence-band top is the perfect cell's highest level, moved by r²SCAN's step from its k-point to the true top, and the gap of 4.6 eV is DD-RSH-CAM's by our DFT code. DD-RSH-CAM's share of exact exchange falls from 100% at short range to 18% at long range, which is the inverse of the crystal's electronic permittivity, and is half way between at 0.3 Å. In our tests DD-RSH-CAM gives Cu₂O its measured gap, but makes those of CuCl, CuBr and CuI 0.5 to 0.8 eV too wide.", "The study in r²SCAN has these doubts. A charge more negative than −2 would be unusual for this defect, and isn't counted. Whether a charge more negative than −2 is stable isn't known, since that turns on an energy that this method can't give. The hybrid ran only on its structures, so a level beside a charge of −3 isn't settled here either.", "As the Fermi level rises through the gap, the defect's charge seems to go from +2 to +1, then 0, then −4. (+2/+1) lies 1.02 eV above the valence-band top and 3.59 eV below the conduction-band bottom. (+1/0) lies 1.69 eV above the valence-band top and 2.92 eV below the conduction-band bottom. (0/−4) isn't settled, and came out 4.03 eV above the valence-band top and 0.58 eV below the conduction-band bottom. It takes more than one electron at once (negative U), and there the charge −1 lies 0.41 eV higher, −2 lies 0.26 eV higher and −3 lies 0.12 eV higher.", "Counting from the valence-band top, the study from r²SCAN's energies, in HSE06's gap of 3.6 eV, has (+2/+1) at 0.74 eV; (+1/0) at 1.18 eV; (0/−2) at 2.99 eV; (−2/−3) at 3.10 eV; (−3/−4) at 3.16 eV. That puts (+2/+1) 2.86 eV, (+1/0) 2.41 eV, (0/−2) 0.61 eV, (−2/−3) 0.49 eV and (−3/−4) 0.44 eV below HSE06's conduction-band bottom. Not all of that study's levels are settled.", "At a charge of +2, its nearest Cu (at first 1.82 Å away) moves about 0.4 Å outwards, and its 3 nearest Sc (at first 2.12 Å away) move about 0.25 Å outwards. At a charge of +1, with one unpaired electron and 38% of the atoms' spin on one Cu, its nearest Cu (at first 1.82 Å away) moves about 0.1 Å inwards, and its 3 nearest Sc (at first 2.12 Å away) move about 0.1 Å outwards. At a charge of 0, its nearest Cu (at first 1.82 Å away) moves about 0.3 Å inwards, and its 3 nearest Sc (at first 2.12 Å away) move by under 0.05 Å on average. At a charge of −4, its nearest Cu (at first 1.82 Å away) moves about 0.35 Å inwards, and its 3 nearest Sc (at first 2.12 Å away) move by under 0.05 Å on average.", "At a charge of −4 the defect has more electrons than its kind usually holds. The extra electrons may be trapped on the host's atoms beside it, and no run shows whether they would be lower if trapped far away."]}, "run_times": {"this_property": ["Our DFT code, r²SCAN DFPT permittivity and Born charges with their ground state (4 atoms, 338 k-points, further k-points of its own for the field's response): 11 s on 4 vCPUs (AMD EPYC).", "Our DFT code, RPA@r²SCAN dielectric matrix at one q-point with its ground state (4 atoms, 16 k-points, 456 empty bands, 150 eV screening cutoff): 5 s on 4 vCPUs (AMD EPYC).", "Our DFT code, DD-RSH-CAM single point (4 atoms, 196 k-points): 12 s on 16 vCPUs (AMD EPYC).", "Our DFT code, DD-RSH-CAM's screened stand-in single point with band energies, 2 runs (4 atoms, 196 k-points): 19 s (bands at 1 k-point) and 20 s (bands at 3 k-points) on 16 vCPUs (AMD EPYC).", "Our DFT code, r²SCAN single point (4 atoms, 196 k-points): 3 s on 4 vCPUs (AMD EPYC).", "Our DFT code, HSE06 single point with band energies, 2 runs (4 atoms, 196 k-points): 7 s (bands at 1 k-point) and 23 s (bands at 3 k-points) on 16 vCPUs (AMD EPYC).", "Our DFT code, r²SCAN single point with band energies (4 atoms, 432 k-points, bands at 4 k-points): 3 s on 4 vCPUs (AMD EPYC).", "Our DFT code, r²SCAN DFPT Γ-point phonons, permittivity and Born charges with their ground state (4 atoms, 338 k-points, further k-points of its own for the field's response): 13 s on 4 vCPUs (AMD EPYC).", "pydefect, finite-size charge corrections, 27 runs: 2 to 4 s each on 4 vCPUs, summing to 69 s.", "Its runs, timed or not, include those on the perfect crystal, and the semilocal search for the defect's structures."]}}